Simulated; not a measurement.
{"formula": "Bi2Ga4O9", "space_group": "Pbam", "property": "quasiparticle band gap", "method": {"name": "G₀W₀ from r²SCAN, without phonons or spin–orbit coupling, but for the values that name the coupling", "program": "dft", "known_error": "In our tests on nine simple compounds of Tl, Pb or Bi, G₀W₀ from r²SCAN was 0.3 eV too wide on average with spin–orbit coupling."}, "notes": ["For the gap with spin–orbit coupling, each band edge is moved as the coupling moves it in r²SCAN.", "Excitons absorb light below this gap: by some tens of meV in a covalent semiconductor, by up to several tenths of an eV in an oxide, and by 1 to 4 eV where molecular ions or separate groups, such as NO₂⁻ or VO₄³⁻, hold them.", "The DFT code gives the quasiparticle levels, and our own scripts extrapolate them in plane waves and k-points and interpolate them onto a denser mesh of k-points.", "Coordinates of k are in the reciprocal axes of the conventional cell."], "caution": "Some of these results are doubtful; see the notes after them.", "structure": {"cell": {"a": 7.965, "b": 8.311, "c": 5.906}, "sites": [["Bi", "4g", 0.1748, 0.3297, 0], ["Ga", "4e", 0, 0, 0.2582], ["Ga", "4h", 0.1493, 0.6632, 0.5], ["O", "2d", 0, 0.5, 0.5], ["O", "4g", 0.1473, 0.0685, 0], ["O", "4h", 0.1321, 0.0926, 0.5], ["O", "8i", 0.1301, 0.7929, 0.2433]], "relaxed_in": "r²SCAN", "starting_structure": "a measured one from the Crystallography Open Database"}, "values": {"band_gap_eV": 4.82, "gap_type": "indirect, but nearly direct", "valence_top_at": "near k = (0, 0.33, 0.5)", "conduction_bottom_at": "zone-boundary point k = (0, 0, 0.5)", "least_direct_gap_eV": 4.83, "least_direct_gap_at": "zone-boundary point k = (0, 0, 0.5)", "numerical_error_eV": 0.09, "quasiparticle_weight_at_valence_top": 0.78, "quasiparticle_weight_at_conduction_bottom": 0.83, "gap_between_the_same_states_in_r²SCAN_eV": 3.45, "gap_between_the_same_states_with_bare_exchange_eV": 11.2, "band_gap_with_spin_orbit_eV": 4.66, "least_direct_gap_with_spin_orbit_eV": 4.68}, "measured": ["Measured: band gap 2.75 eV (powder)."], "ground_state": {"method": "r²SCAN", "program": "dft", "energy_above_hull_meV_per_atom": 0, "band_gap_eV": 3.43, "band_gap_with_spin_orbit_eV": 3.27, "magnetic_order": "none"}, "notes_on_the_results": {"notes": ["At their nearest, the two edges' k-points lie 0.25 Å⁻¹ apart.", "Other k-points, in another valley or along a flat band, lie so near an edge in energy that whether the gap is direct is too close to tell. Taken at face value, the valence band is 0.02 eV lower at the zone-boundary point k = (0, 0, 0.5) than at a point near k = (0, 0.33, 0.5).", "In r²SCAN the valence-band top is at a point near k = (0, 0.22, 0), where G₀W₀'s band is too near its own top to tell which is higher.", "On 16 k-points, with the screening and the empty bands cut off at 100 eV, G₀W₀'s gap is an unconverged 4.38 eV. Extrapolating the mesh, from 8 and 16 points, changes that by 0.00 eV. Extrapolating the basis, by runs with harder PAW files and cutoffs of up to 260 eV on a coarser mesh, and by a remainder that is fitted to higher cutoffs in small cells, changes it by +0.44 eV. An edge lies between the mesh's points, where the correction is interpolated. The numerical error is about ±0.09 eV, mostly from the basis.", "The remaining notes are on the crystal's structure and ground state.", "The ground state's band edges weren't searched for again with spin–orbit coupling, so its gap with that may be too wide."]}, "run_times": {"this_property": ["G₀W₀@r²SCAN quasiparticle energies with their ground state, 3 runs (30 atoms): from 22 s (8 k-points, 1,024 bands, 100 eV screening cutoff) to 56 s (16 k-points, 1,024 bands, 100 eV screening cutoff) on 16 vCPUs (Intel Xeon), summing to 2.0 min.", "G₀W₀@r²SCAN quasiparticle energies with their ground state, 2 runs (30 atoms, 2 k-points): 31 s (1,024 bands, 100 eV screening cutoff) and 71 s (1,139 bands, 105 eV screening cutoff) on 4 vCPUs (Intel Xeon).", "G₀W₀@r²SCAN quasiparticle energies with their ground state (30 atoms, 2 k-points, 3,905 bands, 260 eV screening cutoff): 62 s on 60 vCPUs (AMD EPYC).", "r²SCAN single point with band energies (30 atoms, 24 k-points, bands at 2 k-points): 5 s on 16 vCPUs (AMD EPYC).", "r²SCAN single point with band energies (30 atoms, 24 k-points, bands at 2 k-points): 13 s on 4 vCPUs (Intel Xeon 6975P-C).", "r²SCAN+SOC single point with band energies (30 atoms, 24 k-points, with a search for the band edges over many further k-points): 25 s on 16 vCPUs (AMD EPYC).", "Together these used 1.8 vCPU-hours."]}}